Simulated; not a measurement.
{"formula": "La2CuSi2", "space_group": "C2/m", "property": "a calculation that gave no result", "of": {"calculation": "magnetocrystalline anisotropy", "settings": {"functional": "r2SCAN", "self-consistent": false}}, "method": {"name": "magnetocrystalline anisotropy, for the crystal as relaxed in r²SCAN", "program": "dft"}, "caution": "The crystal's structure or ground state is in some doubt; see the notes after the results.", "structure": {"cell": {"a": 11.249, "b": 4.282, "c": 10.83, "beta": 117.97}, "sites": [["La", "4i", 0.1158, 0, 0.4135], ["La", "4i", 0.2867, 0, 0.8517], ["Cu", "4i", 0.4511, 0, 0.1872], ["Si", "4i", 0.0349, 0, 0.9113], ["Si", "4i", 0.4014, 0, 0.3841]], "relaxed_in": "r²SCAN", "starting_structure": "a calculated one from the Alexandria database"}, "ground_state": {"method": "r²SCAN", "program": "dft", "energy_above_hull_meV_per_atom": 30, "magnetic_order": "ferromagnetic", "kind_of_order_is_decided_in_this_method": false}, "notes_on_the_results": {"notes": ["The anisotropy is not settled, since the spins' response to spin–orbit coupling could not be solved.", "The remaining notes are on the crystal's structure and ground state.", "The magnetic order is undecided, since the lowest states are too close to rank with confidence. DFT often gives a metal weak moments that the real one lacks, so this one's may not be real."]}, "run_times": {"this_calculation": ["r²SCAN single point with force-theorem magnetic anisotropy, stopped by an error, 2 runs (10 atoms, 240 k-points, spin-polarised): 79 s to 3.4 min each on 16 vCPUs (AMD EPYC)."]}}